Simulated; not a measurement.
{"series": "A free film of a compound in the phase polar orthorhombic (Pca2₁) with (011) faces, 10 layers of cations thick, at its crystal's own lattice, bare", "what_changes": "the compound", "about": "These values are gathered from the members' own records, and the series may have further members that aren't given here. A pair of members is compared in the methods that have both. The methods disagree on it if two put it in opposite orders, each by more than any stated margin, and it's otherwise too close to tell if one is within that margin. Signs are counted likewise. A percentage is null where the mean size is within the margin. Agreement between methods doesn't show that they're right.", "quantities": [{"quantity": "the film's energy over the compound's usual crystal, in meV per cation", "methods_and_checks": ["Single points, in VASP unless another code is named, on r²SCAN+rVV10 structures that the learned potential PET-MAD searched, at 0 K with static nuclei. One-shot HSE06 is HSE06's energy and levels on r²SCAN+rVV10's orbitals, without self-consistency. r²SCAN+rVV10's bare surface energies, as means over Wulff shapes, against 17 measured on oxides, nearly all by calorimetry on powders: 28% off on average (our mark is 25%), and 7 are too large in size; the changes between them are 79% off (mark 50%), and 37 of 49 go the right way. This missed our marks. The measurements disagree too: monoclinic ZrO2 has 3.45 J/m² by its heat of solution (Radha et al., 2009), and 1.93 by that of adsorbing water (Drazin and Castro, 2015). r²SCAN+rVV10's shifts of the outer atoms, against 18 from diffraction on TiO2, Al2O3, MgO and ZnO: 64% off on average (our mark is 40%), and 12 are too large in size; 16 of 18 have the right sign. This missed our marks. A search with twice the effort, from another seed, found a lower form, by over 0.02 J/m², in 0 of 40 bare films that keep their phase. The largest gain was 0.00 J/m², or 0% of their mean surface energy. The records give the forms so found, but a film with no such start may have missed as much."], "members": [{"member": "HfO2", "note": "A film that we count as having left this phase is 0.37 J/m² lower in r²SCAN+rVV10. Its faces have over 11 μC/cm² of uncancelled charge. Any faces with which it leaves its phase are passed over, so its faces needn't be those that it has at other thicknesses.", "r²SCAN+rVV10": 567.2, "r²SCAN": 521.4, "PBEsol": 490.4, "LDA": 532.3, "one-shot HSE06": 493.9}, {"member": "ZrO2", "note": "A film that we count as having left this phase is 0.49 J/m² lower in r²SCAN+rVV10. Its faces have over 11 μC/cm² of uncancelled charge. Any faces with which it leaves its phase are passed over, so its faces needn't be those that it has at other thicknesses.", "r²SCAN+rVV10": 532.1, "r²SCAN": 487.7, "PBEsol": 465.9, "LDA": 512.7, "one-shot HSE06": 470.0}, {"member": "Hf0.5Zr0.5O2", "note": "A film that we count as having left this phase is 0.47 J/m² lower in r²SCAN+rVV10. Its faces have over 11 μC/cm² of uncancelled charge. Any faces with which it leaves its phase are passed over, so its faces needn't be those that it has at other thicknesses.", "r²SCAN+rVV10": 557.5, "r²SCAN": 512.0, "PBEsol": 486.1, "LDA": 532.3, "one-shot HSE06": 488.8}], "agreement": {"margin": 3.0, "all methods": {"on_each_member's_sign": {"agree": 3, "disagree": 0}, "on_each_pair's_order": {"agree": 2, "disagree": 0, "too_close_to_tell": 1}}, "r²SCAN against r²SCAN+rVV10": {"on_each_member's_sign": {"agree": 3, "disagree": 0}, "on_each_pair's_order": {"agree": 3, "disagree": 0}, "mean_difference": -45.2, "mean_absolute_difference_as_percent_of_the_mean_size": 8.2, "mean_absolute_difference_in_changes_between_members_as_percent_of_their_mean_size": 4.0}, "PBEsol against r²SCAN+rVV10": {"on_each_member's_sign": {"agree": 3, "disagree": 0}, "on_each_pair's_order": {"agree": 3, "disagree": 0}, "mean_difference": -71.5, "mean_absolute_difference_as_percent_of_the_mean_size": 12.9, "mean_absolute_difference_in_changes_between_members_as_percent_of_their_mean_size": 30.2}, "LDA against r²SCAN+rVV10": {"on_each_member's_sign": {"agree": 3, "disagree": 0}, "on_each_pair's_order": {"agree": 2, "disagree": 0, "too_close_to_tell": 1}, "mean_difference": -26.5, "mean_absolute_difference_as_percent_of_the_mean_size": 4.8, "mean_absolute_difference_in_changes_between_members_as_percent_of_their_mean_size": 44.2}, "one-shot HSE06 against r²SCAN+rVV10": {"on_each_member's_sign": {"agree": 3, "disagree": 0}, "on_each_pair's_order": {"agree": 3, "disagree": 0}, "mean_difference": -68.0, "mean_absolute_difference_as_percent_of_the_mean_size": 12.3, "mean_absolute_difference_in_changes_between_members_as_percent_of_their_mean_size": 31.9}}}, {"quantity": "the film's gap, in eV", "methods_and_checks": ["Single points, in VASP unless another code is named, on r²SCAN+rVV10 structures that the learned potential PET-MAD searched, at 0 K with static nuclei. One-shot HSE06 is HSE06's energy and levels on r²SCAN+rVV10's orbitals, without self-consistency. The crystals' ionisation energies in HSE06, one-shot or self-consistent, against 9 from photoemission on oxides and GaN: 7% off on average (our mark is 10%), and 3 are too large in size; the changes between them are 71% off (mark 50%), and 24 of 27 go the right way. This missed our marks. A search with twice the effort, from another seed, found a lower form, by over 0.02 J/m², in 0 of 40 bare films that keep their phase. The largest gain was 0.00 J/m², or 0% of their mean surface energy. The records give the forms so found, but a film with no such start may have missed as much. One-shot gaps are wider than self-consistent ones by 10% in TiO2, 32% in CeO2, and within 5% of them in our other compounds that had both."], "members": [{"member": "HfO2", "note": "A film that we count as having left this phase is 0.37 J/m² lower in r²SCAN+rVV10. Its faces have over 11 μC/cm² of uncancelled charge. Any faces with which it leaves its phase are passed over, so its faces needn't be those that it has at other thicknesses.", "r²SCAN+rVV10": 1.65, "one-shot HSE06": 2.68}, {"member": "ZrO2", "note": "A film that we count as having left this phase is 0.49 J/m² lower in r²SCAN+rVV10. Its faces have over 11 μC/cm² of uncancelled charge. Any faces with which it leaves its phase are passed over, so its faces needn't be those that it has at other thicknesses.", "r²SCAN+rVV10": 2.54, "one-shot HSE06": 3.73}, {"member": "Hf0.5Zr0.5O2", "note": "A film that we count as having left this phase is 0.47 J/m² lower in r²SCAN+rVV10. Its faces have over 11 μC/cm² of uncancelled charge. Any faces with which it leaves its phase are passed over, so its faces needn't be those that it has at other thicknesses.", "r²SCAN+rVV10": 2.13, "one-shot HSE06": 3.31}], "agreement": {"margin": 0.05, "one-shot HSE06 against r²SCAN+rVV10": {"on_each_member's_sign": {"agree": 3, "disagree": 0}, "on_each_pair's_order": {"agree": 3, "disagree": 0}, "mean_difference": 1.13, "mean_absolute_difference_as_percent_of_the_mean_size": 53.8, "mean_absolute_difference_in_changes_between_members_as_percent_of_their_mean_size": 18.0}}}, {"quantity": "the vacuum's level beside the polarisation's negative face, over that beside its positive one, in eV", "methods_and_checks": ["Single points, in VASP unless another code is named, on r²SCAN+rVV10 structures that the learned potential PET-MAD searched, at 0 K with static nuclei. One-shot HSE06 is HSE06's energy and levels on r²SCAN+rVV10's orbitals, without self-consistency. It hasn't been checked against measurements. A search with twice the effort, from another seed, found a lower form, by over 0.02 J/m², in 0 of 40 bare films that keep their phase. The largest gain was 0.00 J/m², or 0% of their mean surface energy. The records give the forms so found, but a film with no such start may have missed as much."], "members": [{"member": "HfO2", "note": "A film that we count as having left this phase is 0.37 J/m² lower in r²SCAN+rVV10. Its faces have over 11 μC/cm² of uncancelled charge. Any faces with which it leaves its phase are passed over, so its faces needn't be those that it has at other thicknesses.", "r²SCAN+rVV10": 2.92, "r²SCAN": 2.93, "PBEsol": 2.65, "LDA": 2.63}, {"member": "ZrO2", "note": "A film that we count as having left this phase is 0.49 J/m² lower in r²SCAN+rVV10. Its faces have over 11 μC/cm² of uncancelled charge. Any faces with which it leaves its phase are passed over, so its faces needn't be those that it has at other thicknesses.", "r²SCAN+rVV10": 1.93, "r²SCAN": 1.92, "PBEsol": 1.73, "LDA": 1.75}, {"member": "Hf0.5Zr0.5O2", "note": "A film that we count as having left this phase is 0.47 J/m² lower in r²SCAN+rVV10. Its faces have over 11 μC/cm² of uncancelled charge. Any faces with which it leaves its phase are passed over, so its faces needn't be those that it has at other thicknesses.", "r²SCAN+rVV10": 2.46, "r²SCAN": 2.46, "PBEsol": 2.22, "LDA": 2.22}], "agreement": {"margin": 0.05, "all methods": {"on_each_member's_sign": {"agree": 3, "disagree": 0}, "on_each_pair's_order": {"agree": 3, "disagree": 0}}, "r²SCAN against r²SCAN+rVV10": {"on_each_member's_sign": {"agree": 3, "disagree": 0}, "on_each_pair's_order": {"agree": 3, "disagree": 0}, "mean_difference": 0.0, "mean_absolute_difference_as_percent_of_the_mean_size": 0.3, "mean_absolute_difference_in_changes_between_members_as_percent_of_their_mean_size": 2.0}, "PBEsol against r²SCAN+rVV10": {"on_each_member's_sign": {"agree": 3, "disagree": 0}, "on_each_pair's_order": {"agree": 3, "disagree": 0}, "mean_difference": -0.237, "mean_absolute_difference_as_percent_of_the_mean_size": 9.7, "mean_absolute_difference_in_changes_between_members_as_percent_of_their_mean_size": 7.1}, "LDA against r²SCAN+rVV10": {"on_each_member's_sign": {"agree": 3, "disagree": 0}, "on_each_pair's_order": {"agree": 3, "disagree": 0}, "mean_difference": -0.237, "mean_absolute_difference_as_percent_of_the_mean_size": 9.7, "mean_absolute_difference_in_changes_between_members_as_percent_of_their_mean_size": 11.1}}}, {"quantity": "the polar shift in the film's middle, as a percentage of the crystal's", "methods_and_checks": ["Single points, in VASP unless another code is named, on r²SCAN+rVV10 structures that the learned potential PET-MAD searched, at 0 K with static nuclei. One-shot HSE06 is HSE06's energy and levels on r²SCAN+rVV10's orbitals, without self-consistency. It hasn't been checked against measurements. A search with twice the effort, from another seed, found a lower form, by over 0.02 J/m², in 0 of 40 bare films that keep their phase. The largest gain was 0.00 J/m², or 0% of their mean surface energy. The records give the forms so found, but a film with no such start may have missed as much."], "members": [{"member": "HfO2", "note": "A film that we count as having left this phase is 0.37 J/m² lower in r²SCAN+rVV10. Its faces have over 11 μC/cm² of uncancelled charge. Any faces with which it leaves its phase are passed over, so its faces needn't be those that it has at other thicknesses.", "r²SCAN+rVV10": 62.0}, {"member": "ZrO2", "note": "A film that we count as having left this phase is 0.49 J/m² lower in r²SCAN+rVV10. Its faces have over 11 μC/cm² of uncancelled charge. Any faces with which it leaves its phase are passed over, so its faces needn't be those that it has at other thicknesses.", "r²SCAN+rVV10": 59.0}, {"member": "Hf0.5Zr0.5O2", "note": "A film that we count as having left this phase is 0.47 J/m² lower in r²SCAN+rVV10. Its faces have over 11 μC/cm² of uncancelled charge. Any faces with which it leaves its phase are passed over, so its faces needn't be those that it has at other thicknesses.", "r²SCAN+rVV10": 63.0}]}]}